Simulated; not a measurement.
{"formula": "MgFeGeO4", "space_group": "Imma", "property": "magnetic ordering temperature, exchange couplings and magnons", "method": {"name": "r²SCAN+U (U = 2.5 eV on Fe) fit to collinear orders' energies, with a classical Monte Carlo", "program": "The DFT code and UppASD 6.0.2", "known_error": "On oxides and fluorides with a U it was mostly too low, and came within a quarter of the measured ordering temperature for 7 of 9 in our first test but only 1 of 11 in a second, where it gave 0.1 to 2 times the measured one, and it was far too high for a ferromagnetic iodide."}, "notes": ["These values belong to the calculated collinear order, which may well not be the real one, and another order would have others.", "The couplings are from the energies of collinear orders, with the relaxed crystal held. 15 runs were made, in cells of up to 28 atoms. The k-meshes have 32 to 64 points.", "The Curie–Weiss temperature is much rougher than an ordering temperature, and can have the wrong sign where couplings compete.", "A coupling's neighbours are the number of such pairs that an atom of its first site has, on average.", "With the same couplings, quantum spins S would have mean-field and Curie–Weiss temperatures (S + 1)/S times as large as these classical ones.", "With a U the couplings and magnons may still be too strong. Classical spins order too low, which can hide that in the temperature.", "The remaining notes are on the crystal's structure and ground state.", "In our tests on oxides, the gap in r²SCAN with a U missed measured ones by 0.5 eV on average, and was about as often too wide as too narrow.", "r²SCAN+U can choose the wrong magnetic order, or give one to a crystal that really has none."], "caution": "Some of these results are doubtful; see the notes after them.", "values": {"neel_temperature_K": null, "mean_field_temperature_K": null, "curie_weiss_temperature_K": -67, "model_keeps_the_order": null, "magnon_bandwidth_meV": null, "mean_spins_with_what_they_induce_μB": {"Fe": 4.0}, "chief_couplings": [{"pair": "Fe–Fe", "distance_Å": 2.91, "neighbours": 2, "spins": "opposed", "J_meV": -3.76}, {"pair": "Fe–Fe", "distance_Å": 5.82, "neighbours": 2, "spins": "parallel", "J_meV": -0.33}, {"pair": "Fe–Fe", "distance_Å": 5.91, "neighbours": 4, "spins": "opposed", "J_meV": -1.14}, {"pair": "Fe–Fe", "distance_Å": 5.91, "neighbours": 4, "spins": "opposed", "J_meV": -0.37}, {"pair": "Fe–Fe", "distance_Å": 5.97, "neighbours": 2, "spins": "parallel", "J_meV": -1.28}, {"pair": "Fe–Fe", "distance_Å": 6.64, "neighbours": 4, "spins": "opposed", "J_meV": -0.16}]}, "structure": {"cell": {"a": 5.823, "b": 5.966, "c": 8.368}, "sites": [["Mg", "4a", 0, 0, 0], ["Fe", "4c", 0.25, 0.25, 0.25], ["Ge", "4e", 0, 0.25, 0.6248], ["O", "8h", 0, 0.0079, 0.7492], ["O", "8i", 0.2498, 0.25, 0.9971]], "relaxed_in": "r²SCAN+U (U = 2.5 eV on Fe)", "starting_structure": "a calculated one from the Alexandria database"}, "ground_state": {"method": "r²SCAN+U", "program": "dft", "energy_above_hull_meV_per_atom": 0, "magnetic_order": "antiferromagnetic"}, "notes_on_the_results": {"notes": ["They are fitted to E = −Σ J e·e over pairs of unit vectors, so a positive J favours parallel spins. There are 7 couplings, out to 6.6 Å, which take in those of longer bonds. Of the couplings, 1 is too small to tell from none, and taken as none. The fit misses the energies by 0.11 meV per spin, where those energies span 14 meV per spin.", "All of one atom's couplings add up to: Fe +11.0 meV. In such a sum each counts as positive where it favours this order. In the model, parallel spins lie 14 meV per spin above this order, with the structure held.", "Cooled in UppASD, the model ends in a spiral or canted state, 0.09 meV per spin below this order. That gain is 1.6% of the cooled state's energy. In that state the Fe–Fe pairs at 5.91 Å that are opposed in this order have a mean cosine of −0.77, and the Fe–Fe pairs at 5.97 Å that are parallel in this order have a mean cosine of +0.17. The gain is under twice what the fit misses its own energies by, so it doesn't show which state is really lower.", "In a classical Monte Carlo (UppASD) the cooled state orders at 24 K, against 43 K in mean field. Since that state isn't the collinear order that was calculated, neither of its temperatures is given as a value."]}, "run_times": {"this_property": ["r²SCAN+U single point, 5 runs (spin-polarised): from 24 s to 43 s (both of those: 28 atoms, 36 k-points) on 4 vCPUs (AMD EPYC), summing to 2.6 min.", "r²SCAN+U single point, 10 runs (28 atoms, 32 k-points, spin-polarised): 7 to 96 s each on 16 vCPUs (AMD EPYC), summing to 3.8 min.", "UppASD, classical Heisenberg Monte Carlo temperature scan with the model's ground state (4 spins and 36 couplings per cell, supercells of some thousands of spins): 49 s on 16 vCPUs (AMD EPYC).", "Together these used 84 vCPU-minutes."]}}